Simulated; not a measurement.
{"property": "core-level binding energies and their shifts (XPS)", "surface": "bare Ru(0001)", "species": "CoCp(CO)2 (dicarbonyl(cyclopentadienyl)cobalt), after a reaction on the surface. It is split into C6H5CoO (bonded to the surface's Ru) and CO (bonded to the surface's Ru). Within the adsorbate 1 Co–C bond opened.", "structure_from": "r²SCAN+rVV10 in our DFT code relaxed it, after a search with a learned potential. That search was for the whole adsorbate and met this product on the way, so other products may lie lower, and the barrier to it wasn't calculated. In that functional it lies at -4.27 eV from the clean slab and the free adsorbate.", "series": ["Core levels of the products of the adsorption of compounds of Co on bare Ru(0001), changing the ligands", "Core levels of the products of the adsorption of CoCp(CO)2 on the close-packed faces of bare metals, changing the metal", "Core levels of the products of the adsorption of CoCp(CO)2 on the metals, nitrides and oxides that meet in selective deposition, changing the surface", "Core levels of the products of the adsorption of CoCp(CO)2 on Ru(0001), changing how the surface is ended"], "slab": "The slab was cut from the bulk crystal, with 4 atomic layers. The lowest 2 are held at the bulk's places. Here its cell has 64 Ru, Co, 7 C, 5 H and 2 O in all, on 1.01 nm², which makes 0.99 of the added species per nm².", "definition": "A binding energy is the energy that takes one electron out of that atom's core shell, with the other electrons relaxed and the nuclei held, as in the main line of an X-ray photoelectron spectrum (XPS). It counts from the Fermi level. For a shift from a gas, the clean face's work function is added. A shift is this line less the other, so that a positive one is a higher binding energy. Its initial-state part is the change in the depth of the shell's Kohn–Sham level without a hole, and its final-state part is the rest, which is negative where the hole is better screened. Satellites, multiplets and vibrations are left out.", "method": "Plane-wave PAW DFT in VASP 6.6.1, in r²SCAN, RPBE and PBEsol, all on that one structure, with a cutoff of 450 eV, real-space projectors, Gaussian smearing of 0.15 eV, a shifted 3×3 mesh, and the Coulomb kernel cut off across the vacuum. The PAW files are Ru, Co, C, H and O. Each energy is the difference of two self-consistent total energies, with and without the hole (ΔSCF). The hole is spherical and has no spin, and the rest of the core is frozen. The runs have no spin. The electron goes to the Fermi level. Our own classical correction, for a charge and its mirror image with the calculated dipole, takes out the repulsion of the hole's periodic images. Charges are Bader's, from critic2, and count the hole's own. They're only a rough guide to a shift, since a hole makes its atom's basin swell, and the border between two atoms of one element moves easily. So a species' gain of Bader electrons overstates what the hole draws from the slab, most of all where its atom is bonded to the surface. A bond here is a distance within about 0.4 Å of the sum of two covalent radii.", "scale": "The calculation gives only differences, so each functional is made to match one measured line of each element, which no shift depends on: Co 2p3/2 at 778.06 eV from the Fermi level in CoTe₂ (as given by Shelke et al., 2025); O 1s at 539.9 eV in H2O gas (as given by Ozaki et al., 2016); C 1s at 290.84 eV in CH4 gas (as given by Wang and Chong, 2025); Ru 3d5/2 at 280 eV from the Fermi level in ruthenium (as given by the X-Ray Data Booklet).", "known_errors": "Our lab check was on faces of metals, clean and with atoms or small molecules. r²SCAN missed 19 measured shifts of the substrate's own top atoms by 0.07 eV on average, or 20% of their mean size (RPBE by 0.06 eV and PBEsol by 0.06 eV), and by 0.1 at most, and had the right sign in 15 of the 15 of 0.2 eV or more. It missed 34 binding energies by 0.20 eV on average, or 0.05% (RPBE by 0.26 eV and PBEsol by 0.27 eV), and by 0.7 at most. In a change of those from one species or surface to another it missed by 0.29 eV, or 23% of the changes' mean size. That met our own marks. It had no case like this one, with such a species on this sort of substrate, so these values' errors may be larger. A transition metal's own line in a compound is less sure: r²SCAN missed 6 measured shifts of Ti, Cr, Fe and Co between gases by 0.45 eV on average, or 18% (HSE06 by 0.30 eV). The scale of Co is set in a metallic crystal, and carries over to other materials less well. On such scales r²SCAN's binding energies of gases were off from measurements by -0.1 to +0.1 eV for Sn, -1.2 to -0.3 eV for Ti, -1.1 to -0.3 eV for Cr, +0.3 to +0.4 eV for Fe and +0.2 to +0.9 eV for Co (at most 0.3%), and no other element was tested. A distance between such a line and another element's has that error too, and shifts between like compounds should be surer. On the molecules by which we chose the PAW files, r²SCAN's shifts differed on average from those of all-electron PySCF, whose whole core relaxes, by 0.04 eV for Co (5%; 2 molecules; 0.17 eV in the final-state part alone), 0.03 eV for O (2%; 8 molecules; 0.05 eV in the final-state part alone), 0.05 eV for C (1%; 10 molecules; 0.03 eV in the final-state part alone) and 0.34 eV for Ru (5%; 3 molecules; 0.07 eV in the final-state part alone). In tests on Al, Cu or Ru, a line moved by 0.02 eV on average and 0.07 at most with the holes twice as far apart, at the same coverage (6 holes, in PBEsol); by 0.01 eV on average and 0.02 at most with a finer k-mesh (6 holes, in PBEsol); by 0.04 eV on average and 0.14 at most with a cutoff of 600 eV and exact projectors (6 holes, in r²SCAN). At the top of a tall species the holes' distance moved one by 0.11 eV. No thicker slab of a metal was tested. No shift of a surface species from a free molecule was checked against measurements, and such a one also has the error of the face's vacuum level. The lines are for this coverage, and include the field of the species in the other cells. In three PBEsol tests outside metals, a quarter of the coverage moved a line by 0.14 to 0.37 eV, or 14 to 27% of the species' change to the vacuum level. A line also depends on its structure: bonds 0.02 Å shorter moved one molecule's Hf 4f by 0.22 eV.", "substrate": {"about": "Its own lines are of a hole in a supercell of 96 atoms of the bulk crystal, at the slab's calculated lattice. The scales' crystals have lattices of their own, so even a pure metal's line can differ a little from the one that sets its scale.", "binding_energy_eV": {"Ru 3d5/2": {"r²SCAN": 279.99, "RPBE": 280.0, "PBEsol": 279.99}}, "clean_face's_work_function_eV": {"r²SCAN": 5.05, "RPBE": 4.87, "PBEsol": 5.17}, "work_function_with_the_species_in_r²SCAN_eV": 4.55}, "lines": [{"line": "Co 2p3/2", "atom": "Co1", "which_is": "Co in C6H5CoO, bonded to 6 C, and to 3 Ru of the surface", "atoms_like_it_with_itself": 1, "bond_lengths_ang": {"C": [1.79, 2.05, 2.05, 2.07, 2.08, 2.09], "surface Ru": [2.48, 2.6, 2.6]}, "height_over_the_clean_face's_outermost_heavy_atom_ang": 2.0, "binding_energy_eV": {"r²SCAN": 778.75, "RPBE": 778.77, "PBEsol": 778.8}, "shifts": [{"from": "free CoCp(CO)2's Co bonded to 7 C", "eV": {"r²SCAN": -2.68, "RPBE": -2.69, "PBEsol": -2.46}, "initial-state_part_in_r²SCAN_eV": 0.51, "final-state_part_in_r²SCAN_eV": -3.19}], "in_r²SCAN": {"bader_charge_without_and_with_the_hole_e": [0.45, 0.32], "species'_gain_of_bader_electrons_with_the_hole": 1.02, "correction_for_the_hole's_images_already_included_eV": 0.0}}, {"line": "O 1s", "atom": "O2", "which_is": "O in C6H5CoO, bonded to C, and to Ru of the surface", "atoms_like_it_with_itself": 1, "bond_lengths_ang": {"C": [1.24], "surface Ru": [2.19]}, "height_over_the_clean_face's_outermost_heavy_atom_ang": 2.1, "binding_energy_eV": {"r²SCAN": 530.88, "RPBE": 530.9, "PBEsol": 531.03}, "shifts": [{"from": "free CoCp(CO)2's O bonded to C", "eV": {"r²SCAN": -3.1, "RPBE": -3.1, "PBEsol": -2.88}, "initial-state_part_in_r²SCAN_eV": 0.1, "final-state_part_in_r²SCAN_eV": -3.2}], "in_r²SCAN": {"bader_charge_without_and_with_the_hole_e": [-1.13, -0.76], "species'_gain_of_bader_electrons_with_the_hole": 0.85, "correction_for_the_hole's_images_already_included_eV": 0.0}}, {"line": "C 1s", "atom": "C3", "which_is": "C in C6H5CoO, bonded to O and Co, and to 3 Ru of the surface", "atoms_like_it_with_itself": 1, "bond_lengths_ang": {"O": [1.24], "Co": [1.79], "surface Ru": [2.14, 2.29, 2.29]}, "height_over_the_clean_face's_outermost_heavy_atom_ang": 1.6, "binding_energy_eV": {"r²SCAN": 285.21, "RPBE": 285.21, "PBEsol": 285.42}, "shifts": [{"from": "free CoCp(CO)2's C bonded to O and Co", "eV": {"r²SCAN": -2.57, "RPBE": -2.46, "PBEsol": -2.27}, "initial-state_part_in_r²SCAN_eV": 0.73, "final-state_part_in_r²SCAN_eV": -3.3}], "in_r²SCAN": {"bader_charge_without_and_with_the_hole_e": [0.47, -0.23], "species'_gain_of_bader_electrons_with_the_hole": 1.07, "correction_for_the_hole's_images_already_included_eV": 0.0}}, {"line": "C 1s", "atom": "C4", "which_is": "C in CO, bonded to O, and to Ru of the surface", "atoms_like_it_with_itself": 1, "bond_lengths_ang": {"O": [1.16], "surface Ru": [1.86]}, "height_over_the_clean_face's_outermost_heavy_atom_ang": 2.0, "binding_energy_eV": {"r²SCAN": 285.63, "RPBE": 285.47, "PBEsol": 285.68}, "shifts": [{"from": "free CoCp(CO)2's C bonded to O and Co", "eV": {"r²SCAN": -2.15, "RPBE": -2.2, "PBEsol": -2.01}, "initial-state_part_in_r²SCAN_eV": 0.69, "final-state_part_in_r²SCAN_eV": -2.84}], "in_r²SCAN": {"bader_charge_without_and_with_the_hole_e": [0.87, 0.21], "species'_gain_of_bader_electrons_with_the_hole": 1.12, "correction_for_the_hole's_images_already_included_eV": 0.0}}, {"line": "O 1s", "atom": "O5", "which_is": "O in CO, bonded to C", "atoms_like_it_with_itself": 1, "bond_lengths_ang": {"C": [1.16]}, "height_over_the_clean_face's_outermost_heavy_atom_ang": 3.1, "binding_energy_eV": {"r²SCAN": 531.81, "RPBE": 531.78, "PBEsol": 531.86}, "shifts": [{"from": "free CoCp(CO)2's O bonded to C", "eV": {"r²SCAN": -2.16, "RPBE": -2.22, "PBEsol": -2.05}, "initial-state_part_in_r²SCAN_eV": 0.38, "final-state_part_in_r²SCAN_eV": -2.54}], "in_r²SCAN": {"bader_charge_without_and_with_the_hole_e": [-1.16, -0.73], "species'_gain_of_bader_electrons_with_the_hole": 0.99, "correction_for_the_hole's_images_already_included_eV": -0.01}}, {"line": "C 1s", "atom": "C6", "which_is": "C in C6H5CoO, bonded to H, 2 C and Co", "atoms_like_it_with_itself": 5, "bond_lengths_ang": {"H": [1.08], "C": [1.42, 1.43], "Co": [2.08]}, "height_over_the_clean_face's_outermost_heavy_atom_ang": 3.4, "binding_energy_eV": {"r²SCAN": 284.23, "RPBE": 284.22, "PBEsol": 284.27}, "shifts": [{"from": "free CoCp(CO)2's C bonded to H, 2 C and Co", "eV": {"r²SCAN": -1.63, "RPBE": -1.72, "PBEsol": -1.57}, "initial-state_part_in_r²SCAN_eV": 0.64, "final-state_part_in_r²SCAN_eV": -2.27}], "in_r²SCAN": {"bader_charge_without_and_with_the_hole_e": [-0.15, -1.25], "species'_gain_of_bader_electrons_with_the_hole": 0.78, "range_of_the_like_atoms'_initial-state_shifts_from_this_one_eV": [-0.04, 0.08], "correction_for_the_hole's_images_already_included_eV": -0.03}}, {"line": "Ru 3d5/2", "atom": "Ru7", "which_is": "surface Ru bonded to 9 Ru, and to C and Co of the species", "atoms_like_it_with_itself": 2, "bond_lengths_ang": {"Ru": "2.59 to 2.78", "species C": [2.14], "species Co": [2.6]}, "height_over_the_clean_face's_outermost_heavy_atom_ang": 0.0, "binding_energy_eV": {"r²SCAN": 279.69, "RPBE": 279.71, "PBEsol": 279.72}, "shifts": [{"from": "the substrate's own line", "eV": {"r²SCAN": -0.3, "RPBE": -0.28, "PBEsol": -0.27}, "initial-state_part_in_r²SCAN_eV": -0.27, "final-state_part_in_r²SCAN_eV": -0.03}], "in_r²SCAN": {"bader_charge_without_and_with_the_hole_e": [0.07, -0.23], "correction_for_the_hole's_images_already_included_eV": 0.0}}, {"line": "Ru 3d5/2", "atom": "Ru8", "which_is": "surface Ru bonded to 9 Ru, and to O and C of the species", "atoms_like_it_with_itself": 1, "bond_lengths_ang": {"Ru": "2.57 to 2.77", "species O": [2.19], "species C": [2.29]}, "height_over_the_clean_face's_outermost_heavy_atom_ang": 0.0, "binding_energy_eV": {"r²SCAN": 279.89, "RPBE": 279.89, "PBEsol": 279.91}, "shifts": [{"from": "the substrate's own line", "eV": {"r²SCAN": -0.11, "RPBE": -0.1, "PBEsol": -0.08}, "initial-state_part_in_r²SCAN_eV": -0.07, "final-state_part_in_r²SCAN_eV": -0.04}], "in_r²SCAN": {"bader_charge_without_and_with_the_hole_e": [0.18, -0.12], "correction_for_the_hole's_images_already_included_eV": 0.0}}, {"line": "Ru 3d5/2", "atom": "Ru9", "which_is": "surface Ru bonded to 9 Ru, and to Co of the species", "atoms_like_it_with_itself": 1, "bond_lengths_ang": {"Ru": "2.57 to 2.73", "species Co": [2.48]}, "height_over_the_clean_face's_outermost_heavy_atom_ang": 0.0, "binding_energy_eV": {"r²SCAN": 279.76, "RPBE": 279.77, "PBEsol": 279.78}, "shifts": [{"from": "the substrate's own line", "eV": {"r²SCAN": -0.23, "RPBE": -0.23, "PBEsol": -0.21}, "initial-state_part_in_r²SCAN_eV": -0.17, "final-state_part_in_r²SCAN_eV": -0.06}], "in_r²SCAN": {"bader_charge_without_and_with_the_hole_e": [-0.04, -0.33], "correction_for_the_hole's_images_already_included_eV": 0.0}}, {"line": "Ru 3d5/2", "atom": "Ru10", "which_is": "surface Ru bonded to 9 Ru, and to C of the species", "atoms_like_it_with_itself": 1, "bond_lengths_ang": {"Ru": "2.70 to 2.72", "species C": [1.86]}, "height_over_the_clean_face's_outermost_heavy_atom_ang": 0.1, "binding_energy_eV": {"r²SCAN": 279.94, "RPBE": 279.93, "PBEsol": 279.91}, "shifts": [{"from": "the substrate's own line", "eV": {"r²SCAN": -0.06, "RPBE": -0.07, "PBEsol": -0.09}, "initial-state_part_in_r²SCAN_eV": -0.23, "final-state_part_in_r²SCAN_eV": 0.17}], "in_r²SCAN": {"bader_charge_without_and_with_the_hole_e": [0.06, -0.24], "correction_for_the_hole's_images_already_included_eV": 0.0}}], "agreement_of_the_functionals": {"shifts_whose_sign_they_agree_on": 8, "shifts_whose_sign_they_disagree_on": 0, "other_shifts_within_0.1_eV_of_zero_in_one_or_more": 2, "their_mean_span": "0.14 eV, or 9% of the shifts' mean size"}, "clean_face's_top_atoms'_binding_energies_in_r²SCAN_eV": ["Ru bonded to 9 Ru, 0.0 Å deep: 279.65", "Ru bonded to 12 Ru, 2.0 Å deep: 280.16"], "structure": {"about": "In Å, with z along the outward normal. The atoms with lines are numbered, and the rest of the species and the slab's nearest atoms follow.", "cell_ang": [[10.788, 0.0, 0.0], [-5.394, 9.343, 0.0], [0.0, 0.0, 21.0]], "atoms": ["Co1 0.00 0.00 0.00", "O2 -0.12 -2.86 0.08", "C3 -0.13 -1.73 -0.44", "C4 -3.99 -0.98 -0.06", "O5 -3.92 -0.97 1.10", "C6 -1.12 1.05 1.39", "Ru7 -1.36 -0.94 -2.01", "Ru8 -0.03 -3.36 -2.04", "Ru9 -0.03 1.39 -2.05", "Ru10 -4.08 -0.98 -1.92", "C -0.67 -0.18 1.93", "C 0.76 -0.18 1.89", "C 1.19 1.05 1.33", "C 0.02 1.82 1.03", "H -1.29 -0.99 2.26", "H 1.40 -1.00 2.19", "H 2.21 1.35 1.15", "H 0.01 2.83 0.63", "H -2.15 1.35 1.27", "Ru 1.35 -0.96 -2.00", "Ru -1.38 2.13 -4.11", "Ru 1.32 2.13 -4.11", "Ru -0.03 -4.89 -4.11", "Ru -0.03 -0.21 -4.10", "Ru 1.32 -2.54 -4.11", "Ru -1.38 -2.54 -4.12", "Ru -2.73 -0.21 -4.13", "Ru -1.39 3.70 -2.07", "Ru 1.33 3.70 -2.06", "Ru -1.39 -5.67 -2.06", "Ru -2.72 1.37 -2.06", "Ru 1.33 -5.67 -2.06", "Ru -5.43 -0.20 -4.12", "Ru -4.06 -2.55 -4.12", "Ru 2.67 1.35 -2.05", "Ru -6.79 -0.99 -2.06", "Ru -5.43 1.37 -2.06", "Ru -2.76 -3.34 -2.06", "Ru -5.43 -3.34 -2.06", "Ru 2.70 -3.32 -2.06"]}, "run_times": ["the ground state of a slab in VASP, in PBEsol and then RPBE and then r²SCAN (79 atoms): 1,622 s on 16 vCPUs (AMD EPYC).", "a core hole of a slab in VASP, in PBEsol and then RPBE and then r²SCAN, 10 runs (79 atoms): 1,419 to 3,101 s each on 16 vCPUs (AMD EPYC, Intel Xeon)."]}